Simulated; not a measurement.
{"formula": "CsLiHfSe3", "space_group": "P2_1/m", "property": "Bader charges", "method": {"name": "r²SCAN+rVV10, with Bader's analysis of the density", "program": "our DFT code", "known_error": "In our tests on over 100 crystals, our DFT code's and VASP's mean charges of an element differed by 0.01 e in the median, and by about 0.3 e at most, in perchlorates, where our DFT code's match a calculation with all the electrons."}, "notes": ["Sites are numbered by element in the order of the structure's list, and are given only where an element's atoms differ by 0.05 e or more.", "A Bader charge is not an oxidation state: in a salt it's usually smaller, and in an alloy it also counts how the atoms share the space.", "Our own script averages the atoms' charges, and gives any maximum of the density on a bond between two like atoms of a non-metal or metalloid to those atoms.", "The values leave out spin–orbit coupling.", "The remaining notes are on the crystal's structure and ground state.", "The gap in r²SCAN+rVV10 is typically 20 to 30% too narrow, by our tests.", "With spin–orbit coupling a gap in r²SCAN+rVV10 is usually too narrow, so it needn't be nearer the real one than the gap without."], "structure": {"cell": {"a": 9.231, "b": 3.969, "c": 9.953, "beta": 112.6}, "sites": [["Cs", "2e", 0.2296, 0.25, 0.2663], ["Li", "2e", 0.075, 0.25, 0.6032], ["Hf", "2e", 0.68, 0.25, 0.1532], ["Se", "2e", 0.1348, 0.25, 0.8706], ["Se", "2e", 0.5259, 0.25, 0.8569], ["Se", "2e", 0.7829, 0.25, 0.4337]], "relaxed_in": "r²SCAN+rVV10", "starting_structure": "a calculated one from the Open Quantum Materials Database"}, "values": {"mean_charges_e": {"Cs": 0.8, "Li": 0.86, "Hf": 2.12, "Se": -1.26}, "charges_of_unlike_sites_e": {"Se1": -1.24, "Se2": -1.17, "Se3": -1.37}, "mean_basin_volumes_Å3": {"Cs": 37.2, "Li": 3.5, "Hf": 13.4, "Se": 36.9}}, "ground_state": {"method": "r²SCAN+rVV10", "program": "our DFT code", "energy_above_hull_meV_per_atom": 1, "magnetic_order": "none"}, "notes_on_the_results": {"notes": ["The basins leave out 2% of the cell, where the density is under 0.001 electrons per bohr³."]}, "run_times": {"this_property": ["Our DFT code, r²SCAN+rVV10 single point with Bader charges (12 atoms, 120 k-points): 19 s on 16 vCPUs (Intel Xeon)."]}}